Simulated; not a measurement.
{"formula": "MnCu4In", "space_group": "P6_3mc", "property": "magnetocrystalline anisotropy and orbital moments", "method": {"name": "r²SCAN with spin–orbit coupling, in the projected form, by second variation, summed by tetrahedra", "program": "dft", "known_error": "On 20 ferromagnetic metals in our tests, given their measured structures and orders, it had the measured easy direction for 16 and the anisotropy constant within a factor of two for 10, but another order can reverse its sign. r²SCAN has no unique form for spins that can tilt. On 60 random magnets with small cells, in the DFT code but with smearing, older PAW data and coarser k-meshes, the spin–orbit part in its multicollinear form, which we trust less, differed from the projected form's by a median of 21%, and had the other sign for 6. In the projected form, second variation came within 10% of self-consistent runs for 56 of the 58 of those that had both."}, "notes": ["The anisotropy is for 0 K, and includes the dipolar energy. We haven't tested the orbital moments against measurements.", "An element's sites are numbered as they come in the structure.", "The remaining notes are on the crystal's structure and ground state.", "r²SCAN can give a metal moments that are too large, or that the real one lacks, and can choose the wrong order."], "caution": "Some of these results are doubtful; see the notes after them.", "values": {"anisotropy_constant_MJ_per_m3": -0.039, "anisotropy_energy_meV_per_magnetic_atom": -0.02, "easy_plane_at_right_angles_to": "c", "direction_is_clear_of_the_k_point_error": false, "spin_magnetisation_T": 0.61, "orbital_moments_μB": {"spins along c": {"Mn": 0.009, "Cu1": 0.003, "Cu2": 0.002}, "spins along a": {"Mn": 0.009, "Cu1": 0.003, "Cu2": 0.003}}}, "structure": {"cell": {"a": 4.91, "c": 7.886}, "sites": [["Mn", "2b", "1/3", "2/3", 0], ["Cu", "2a", 0, 0, 0.0642], ["Cu", "6c", 0.1694, 0.8306, 0.3143], ["In", "2b", "1/3", "2/3", 0.6263]], "relaxed_in": "r²SCAN", "starting_structure": "a calculated one from the Materials Project"}, "ground_state": {"method": "r²SCAN", "program": "dft", "energy_above_hull_meV_per_atom": 0, "magnetic_order": "ferromagnetic"}, "notes_on_the_results": {"notes": ["Spin–orbit coupling is added to the collinear state by second variation. In r²SCAN the spin moments within atomic spheres are Mn 4.21, Cu1 0.04, Cu2 0.04, In −0.04 μB.", "The spins come out lying in the plane at right angles to c. Along c they cost 0.0201 meV per magnetic atom more, so K = −0.0392 MJ/m³, to within about 0.0303 from the k-points and how they are summed. K is too near its error, so which direction is easier isn't settled.", "In meV per magnetic atom, the energy along a less that along c is made of −0.0180 from spin–orbit coupling in second variation with smearing, −0.0031 from removing the smearing and +0.0010 from the dipolar fields between the atoms (without a sample's shape). Half the change in each element's spin–orbit energy is Mn −0.0005, Cu −0.0024, In −0.0142. That splits what two elements cause together equally between them, and would add up to the first part if second order were exact.", "Orbital moments are means over a site's atoms, projected on orthogonalised (Löwdin) atomic orbitals, in second variation, and positive where parallel to the atom's spin.", "The anisotropy field 2|K|/M would be 0.160 T, but no field, magnetic hardness or energy product is given as a value, since K's sign isn't settled.", "The dipolar part is summed over the spin density of the run without spin–orbit coupling. It leaves out each atom's field on itself, taking an atom to be all the points that lie nearest to it. With touching spheres as the atoms, it would be +0.0009 meV per magnetic atom, in place of +0.0010.", "In its projected form, r²SCAN sees the spin density only along the direction that is being tested, so a tilt of the spins away from that direction has no exchange field.", "The finest k-mesh has 8,640 points. The directions' energies are summed on it by tetrahedra, which have no smearing but converge more slowly with the k-mesh. The density, the spin and orbital moments and the elements' shares have a Gaussian smearing of 0.1 eV. The PAW data and the cutoff, of 528 eV, are the defaults of the DFT code."]}, "run_times": {"this_property": ["r²SCAN single point (12 atoms, 320 k-points, spin-polarised): 78 s on 4 vCPUs (Intel Xeon).", "NumPy and SciPy, dipolar sum over the spin density: 13 s on 4 vCPUs (Intel Xeon).", "r²SCAN single point with force-theorem magnetic anisotropy, continued from the converged state, 2 runs (12 atoms, 320 k-points, spin-polarised): 13 min (2,560-point k-mesh for the non-self-consistent bands) and 28 min (8,640-point k-mesh for the non-self-consistent bands) on 4 vCPUs (Intel Xeon).", "Together these used 2.8 vCPU-hours."]}}